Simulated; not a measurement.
{"formula": "CrCl3", "space_group": "R-3", "property": "electric field gradients and quadrupole couplings", "method": {"name": "r²SCAN+U+rVV10 (U = 1 eV on Cr)", "program": "dft", "known_error": "In our tests on 74 crystals, none a known magnet or with a U, 83 quadrupole couplings lay typically 10% from the measured ones, but small ones can be far off, and in four salts with nearly degenerate d orbitals Fe's Mössbauer splittings were mostly 1.6 to 3 times too large."}, "notes": ["The gradients are for atoms at rest. Vzz is the tensor's principal value of largest size. A coupling is the size of eQVzz/h, for the isotope's tabulated quadrupole moment Q (Stone, IAEA, INDC(NDS)-0833, 2021).", "The gradients are those of the magnetic state, whose order, uneven filling of the orbitals or slight distortion can give a site a gradient or an asymmetry that the structure's symmetry forbids. Where it makes a site's atoms differ, the largest is given. An NQR line leaves out the hyperfine field of that order, which would split it.", "The remaining notes are on the crystal's structure and ground state.", "In our tests on five chlorides and bromides, the gap in r²SCAN with a U was up to 1.5 eV too narrow.", "r²SCAN+U+rVV10 can choose the wrong magnetic order, or give one to a crystal that really has none."], "caution": "The crystal's structure or ground state is in some doubt; see the notes after the results.", "structure": {"cell": {"a": 5.973, "c": 17.251}, "sites": [["Cr", "6c", 0, 0, 0.1665], ["Cl", "18f", 0.0007, 0.3532, 0.4226]], "relaxed_in": "r²SCAN+U+rVV10 (U = 1 eV on Cr)", "starting_structure": "a calculated one from the Materials Project"}, "values": {"sites": {"Cr": {"Vzz_1e21_V_per_m2": 0.27, "asymmetry": 0.0, "isotope": "53Cr", "quadrupole_coupling_size_MHz": 0.98, "highest_NQR_line_MHz": 0.49}, "Cl": {"Vzz_1e21_V_per_m2": -13.1, "asymmetry": 0.35, "Vzz_axis": "at 90° to its shortest bond (to Cr)", "isotope": "35Cl", "quadrupole_coupling_size_MHz": 26.0, "highest_NQR_line_MHz": 13.2}}}, "ground_state": {"method": "r²SCAN+U+rVV10", "program": "dft", "energy_above_hull_meV_per_atom": 0, "magnetic_order": "ferromagnetic", "kind_of_order_is_decided_in_this_method": false}, "notes_on_the_results": {"notes": ["By Löwdin's projections, Cl's p orbital along the axis of Vzz holds 1.93 electrons, and the two across it 1.73 each on average. These counts move charge from anions to cations, so they compare only between sites with like neighbours, and to about 0.03 electron. In our tests such counts followed large changes of a gradient, but not always those of about 10%.", "The remaining notes are on the crystal's structure and ground state.", "The magnetic order is undecided, since the lowest states are too close to rank with confidence.", "The gap depends on the order: in r²SCAN+U+rVV10 and on the same k-points, another state, with opposed spins and no net moment, has a gap that is 0.15 eV wider."]}, "run_times": {"this_property": ["r²SCAN+U+rVV10 single point with electric field gradients (8 atoms, 392 k-points, spin-polarised): 20 s on 16 vCPUs (AMD EPYC).", "r²SCAN+U+rVV10 single point (8 atoms, 392 k-points, spin-polarised): 18 s on 16 vCPUs (AMD EPYC).", "Together these used 10 vCPU-minutes."]}}